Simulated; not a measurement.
{"material": "amorphous Mo₆₁Cu₂₃Al₁₆", "nominal_atomic_percent": {"Al": 16.0, "Cu": 23.0, "Mo": 61.0}, "how_its_cells_were_made": "The learned potential PET-MAD-S 1.6 cooled 6 melts of about 100 atoms (starting temperature 2100 to 2400 K) at 25 to 75 K/ps, with its pressure corrected to DFT's, to 45% of their starting temperature, and then to 300 K in a few ps. VASP, in r²SCAN at one k-point, without spin, then relaxed each glass's atoms and volume at 0 K. So fast a quench leaves more disorder than a real glass has, and the composition may really crystallise or unmix.", "cell": "Number 6 of 6. One cell's values scatter about the glass's.", "atoms_in_the_cell": {"Al": 16, "Cu": 24, "Mo": 62}, "structure": {"method": "A learned potential's quench, relaxed in r²SCAN by VASP.", "cubic_cell_side_angstrom": 11.496, "positions_angstrom": {"Al": [[10.32, 0.46, 9.21], [8.38, 11.49, 2.42], [10.69, 5.69, 0.58], [6.22, 11.17, 9.08], [4.45, 8.89, 5.45], [1.02, 10.41, 2.35], [7.3, 3.27, 0.09], [2.8, 2.5, 11.33], [3.67, 5.45, 1.31], [1.98, 9.56, 9.6], [9.61, 1.46, 0.25], [5.72, 10.0, 1.05], [8.38, 4.06, 4.0], [8.53, 7.01, 8.71], [5.41, 0.82, 2.7], [7.04, 7.86, 5.24]], "Cu": [[10.33, 5.6, 9.68], [9.09, 9.6, 8.4], [10.41, 10.58, 3.53], [10.03, 4.16, 5.78], [8.72, 8.61, 3.68], [4.47, 0.52, 0.37], [9.78, 3.83, 8.21], [9.2, 3.72, 1.58], [6.84, 0.96, 0.48], [11.09, 9.75, 9.78], [1.38, 6.15, 1.59], [9.04, 8.07, 6.54], [7.38, 2.36, 2.54], [4.39, 4.66, 3.5], [4.05, 6.9, 4.05], [9.6, 3.59, 10.62], [10.41, 6.23, 7.29], [1.02, 11.34, 8.3], [9.26, 6.38, 4.69], [6.57, 5.72, 4.28], [2.18, 5.44, 3.77], [2.52, 0.88, 1.9], [3.45, 7.84, 1.77], [6.23, 10.69, 6.47]], "Mo": [[3.17, 7.21, 10.7], [7.91, 5.91, 11.25], [3.49, 8.12, 7.97], [9.81, 1.62, 4.59], [4.9, 2.99, 1.38], [2.22, 7.02, 6.1], [0.83, 4.39, 7.55], [11.05, 4.64, 3.11], [7.93, 1.84, 9.39], [8.09, 8.74, 1.28], [5.68, 7.18, 0.36], [6.47, 4.89, 1.91], [4.62, 9.32, 10.13], [0.86, 3.22, 4.91], [10.4, 10.37, 0.8], [4.3, 0.29, 5.19], [6.38, 8.57, 7.69], [0.8, 8.47, 0.37], [7.15, 1.02, 4.84], [7.39, 4.4, 9.18], [0.27, 3.21, 0.55], [3.62, 10.24, 3.14], [1.68, 4.97, 10.49], [8.4, 10.82, 10.8], [3.14, 3.13, 8.75], [11.14, 8.48, 5.01], [11.23, 1.43, 2.39], [5.33, 1.59, 7.32], [3.89, 10.61, 7.59], [7.21, 8.72, 10.24], [11.03, 1.93, 6.97], [2.25, 1.57, 6.8], [10.9, 7.75, 2.49], [9.76, 7.96, 11.0], [8.33, 0.43, 7.36], [10.85, 10.97, 6.28], [5.97, 7.84, 2.79], [5.8, 3.14, 4.84], [5.43, 4.09, 7.57], [8.56, 10.4, 5.37], [3.44, 2.27, 4.02], [0.9, 0.15, 11.2], [5.72, 6.61, 9.09], [1.99, 9.98, 5.9], [3.19, 5.63, 8.41], [3.29, 0.54, 9.55], [1.24, 0.73, 4.44], [5.02, 4.65, 10.67], [7.65, 5.51, 6.69], [5.38, 2.19, 10.03], [0.31, 8.7, 7.46], [6.33, 10.11, 3.8], [1.9, 8.27, 3.74], [3.25, 4.03, 6.04], [7.94, 2.86, 6.63], [5.04, 6.32, 6.35], [1.99, 3.43, 2.23], [0.8, 7.09, 9.26], [0.74, 2.38, 9.45], [2.93, 10.03, 0.5], [8.57, 6.38, 2.18], [0.26, 5.99, 5.14]]}}, "density": {"method": "The volume that VASP's r²SCAN gave after the learned potential's quench.", "known_error": "Against 31 measured amorphous metals it was 3% high on average, and its root-mean-square error in a change was 9%.", "g_per_cm3": 8.64}, "resistivity": {"method": "Calculated by the Kubo–Greenwood formula, in r²SCAN without spin, by our plane-wave PAW DFT code, at 500 eV on a shifted 3×3×3 mesh. The formula's delta function is broadened to a half-width of 0.1 eV at 1/e of its height. The conductivity is averaged over the axes. The structure is VASP's relaxed one, with no thermal motion, so the temperature enters only by the Fermi function. Spin–orbit coupling, localisation beyond the cell, and a real sample's impurities, voids and surfaces are left out.", "known_error": "It narrowly missed our bar on 93 measured amorphous metals with under 40% of Mn, Fe and Co. It was about 10% low on average, and the root-mean-square error of the logarithm was 26% (32% among films), against 53% for one constant. By a split made afterwards, the 71 that are based on transition metals give 21% against 28%, with 83% of clearly different pairs in the right order, where our bar is 85%. All ten that measure over 300 µΩ cm came out at 0.4 to 0.7 of that. Only one of the 93 held nitrogen, and none was a boride or phosphide of an early transition metal.", "cautions": ["Some of these results are doubtful; see the notes after them."], "at_300_k_microohm_cm": 151.0, "at_other_broadenings_microohm_cm": {"0.05 eV": 151.0, "0.2 eV": 144.0, "0.4 eV": 138.0}, "notes_on_the_results": {"cautions": ["In this cell, the program found no broadening at which the conductivity is level at 300 K.", "Among the checked alloys that were calculated at 100 to 200 µΩ cm, one constant did as well as this method (22%), so a small difference from another such alloy may not be real."]}}, "density_of_states": {"method": "Our sums over the same levels, in r²SCAN without spin, by our plane-wave PAW DFT code, each broadened by exp(−x²/s²) with s = 0.15 eV, and counting both spins.", "known_error": "It wasn't checked against measurements. A measured Sommerfeld coefficient is larger than the bare one, by the electrons' coupling to vibrations and spins.", "at_the_fermi_level_per_ev_and_atom": 0.62}, "run_times": ["r²SCAN ground state and Kubo–Greenwood sums in our DFT code (102 atoms): 257 s on 16 vCPUs (AMD EPYC)."]}